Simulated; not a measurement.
{"formula": "Rh2Ir2Pt", "space_group": "P-3m1", "property": "orbital make-up of the electronic states", "method": {"name": "r²SCAN, with Löwdin's projections of the states", "program": "our DFT code", "known_error": "In our tests on 61 crystals, our DFT code and VASP agreed within 0.05 eV on a centre and 1 point on a share nine times in ten, but another choice of orbitals often changes a share by 10 to 60% of itself, and typically moves a centre by 0.1 eV, or by 0.3 for an early metal's d and 0.7 for a metal's p."}, "notes": ["Our DFT code projects the states on free atoms' orbitals, made orthogonal by Löwdin's method, and our own script averages over energy, so counts and shares are approximate.", "A shell's centre is the mean energy of the middle 80% of its filled states, over all its element's atoms, and its marks are the means around their 10% and 90% points. Its count includes its share of the bonds, so a formally empty shell has one too.", "Energies are from the Fermi level, and states are counted down to −12 eV. A shell may have gaps between its marks, so its centre is a mean and needn't be a level. Weight in a distant band can pull a mark far out, and the centre too.", "Densities of states are of both spins, and are converged to about 5%, except beside narrow peaks and in dips. Those at the Fermi level are averaged over about 0.1 eV, so beside a steep edge they take in its tail.", "The rest of the states lies in shells that aren't named, such as most elements' outer s, or in no orbital, as between the atoms. Most metals' empty p shells aren't projected on, so their neighbours' counts and shares take in part of that weight.", "These states are calculated without spin–orbit coupling, which would split Ir 5d and Pt 5d."], "values": {"filled_shells": {"Rh 4d": {"electrons_per_atom": 8.2, "centre_eV": -3.07, "lower_mark_eV": -5.8, "upper_mark_eV": -0.6}, "Ir 5d": {"electrons_per_atom": 7.8, "centre_eV": -4.08, "lower_mark_eV": -6.9, "upper_mark_eV": -1.0}, "Pt 5d": {"electrons_per_atom": 8.9, "centre_eV": -3.84, "lower_mark_eV": -6.3, "upper_mark_eV": -1.0}}, "states_at_the_fermi_level_per_eV_per_atom": 1.5, "mean_states_per_eV_per_atom_in_ranges_from_the_fermi_level": {"−1.5 to 0 eV": 1.03, "−0.3 to 0 eV": 1.24, "0 to 0.3 eV": 1.5, "0 to 1.5 eV": 1.0}, "shares_at_the_fermi_level_percent": {"Rh 4d": 48, "Ir 5d": 33, "Pt 5d": 16, "the rest": 4}, "states_at_the_fermi_level_per_eV_per_atom_of_its_element": {"Rh 4d": 1.78, "Ir 5d": 1.22, "Pt 5d": 1.21}}, "structure": {"cell": {"a": 2.725, "c": 11.086}, "sites": [["Rh", "2d", "1/3", "2/3", 0.2049], ["Ir", "2d", "1/3", "2/3", 0.5997], ["Pt", "1a", 0, 0, 0]], "relaxed_in": "r²SCAN", "starting_structure": "a calculated one from the Alexandria database"}, "ground_state": {"method": "r²SCAN", "program": "our DFT code", "energy_above_hull_meV_per_atom": 52, "magnetic_order": "none"}, "notes_on_the_results": {"notes": ["Within 1.5 eV of the Fermi level the density of states, per eV and atom and averaged over about 0.1 eV, is highest (1.56) at +0.05 eV. Within 1.5 eV of the Fermi level it is lowest (0.27) at the upper end of that range."]}, "run_times": {"this_property": ["Our DFT code, r²SCAN single point with density of states (5 atoms, 900 k-points, 4,704-point k-mesh for the density of states): 35 s on 4 vCPUs (AMD EPYC)."]}}